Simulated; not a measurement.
{"formula": "Ba3P2Se8", "space_group": "P2_1/c", "property": "point defect", "of": {"defect": "F on Se's site", "site": ["Se", "4e", 0.1248, 0.5472, 0.1537]}, "method": {"name": "r²SCAN+rVV10 supercell at one k-point, searched from several starting structures in PBEsol, corrected for its size, and set against HSE06's band edges", "program": "VASP 6.6.1, with our DFT code for the band edges and the permittivity, and pydefect 0.10.1 for the correction"}, "notes": ["Charges from +1 to −1 were calculated, in a supercell of 104 atoms whose images lie 13.8 Å apart. There, at one mean-value k-point, away from Γ, VASP relaxed twelve defect structures with PBEsol, and then, with r²SCAN+rVV10, the best at each charge that the defect held. A relaxation stops, often at its first step in the second functional, once it is predicted to gain under 4 meV more in the first or 8 meV in the second, and that gain is counted. One that runs out of steps may have up to 50 meV left. The size correction (after Kumagai and Oba) uses a static permittivity of 11.2 to 13.6 by axis. Of three sites it is on the one that is lowest at a charge of +1, by 0.07 and 0.28 eV in PBEsol. Its other charges were started only there, and on another site its levels may differ. Of the eight sites that Se has, only three were calculated.", "F₂ is taken as no richer than at 1000 K and 1 bar, and all else is at 0 K.", "Only the nearest neighbours are listed, so longer bonds may be left out.", "The remaining notes are on the crystal's structure and ground state.", "The gap in r²SCAN+rVV10 is typically 20 to 30% too narrow, by our tests."], "caution": "Some of these results are doubtful; see the notes after them.", "values": {"host_band_gap_eV": 2.04, "stable_charges": [1, -1], "transition_levels": [{"charges": "+1/-1", "above_valence_band_eV": 1.19, "below_conduction_band_eV": 0.84}], "formation_energy_with_fermi_level_at_valence_band_top_eV": {"+1": 0.42, "0": 1.75, "-1": 2.8}, "formation_energy_with_fermi_level_in_mid_gap_eV": 1.44, "growth_for_these_energies": {"favours_the_defect": "most", "chemical_potentials_from_elements_at_0_K_eV": {"F": -4.05, "Se": -0.14}, "in_equilibrium_with": ["the phases into which the crystal would decompose, in its place", "solid BaSe from the Materials Project", "solid BaSe₃ from the Materials Project", "solid BaSeF (structure by analogy)"]}, "capture_of_a_carrier": {"charge_before": -1, "captures": "hole", "zero_phonon_line_eV": 1.05, "relaxation_energy_eV": 0.68, "mean_phonon_energy_meV": 19, "huang_rhys_factor": 35.2, "classical_barrier_to_nonradiative_capture_eV": 0.05, "emission_peak_if_radiative_eV": null, "emission_width_at_300_K_eV": null}}, "structure": {"cell": {"a": 18.019, "b": 6.888, "c": 12.241, "beta": 89.69}, "sites": [["Ba", "4e", 0.0783, 0.0083, 0.1478], ["Ba", "4e", 0.2545, 0.0682, 0.4719], ["Ba", "4e", 0.4231, 0.516, 0.3271], ["P", "4e", 0.1389, 0.5459, 0.3326], ["P", "4e", 0.3619, 0.0206, 0.1673], ["Se", "4e", 0.0695, 0.716, 0.8975], ["Se", "4e", 0.0908, 0.2309, 0.8927], ["Se", "4e", 0.1248, 0.5472, 0.1537], ["Se", "4e", 0.2486, 0.5856, 0.409], ["Se", "4e", 0.2513, 0.1429, 0.2005], ["Se", "4e", 0.3781, 0.7345, 0.0913], ["Se", "4e", 0.4199, 0.0098, 0.326], ["Se", "4e", 0.421, 0.2345, 0.0646]], "relaxed_in": "r²SCAN+rVV10", "starting_structure": "a calculated one from the Materials Project"}, "ground_state": {"method": "r²SCAN+rVV10", "program": "our DFT code", "energy_above_hull_meV_per_atom": 7, "magnetic_order": "none"}, "notes_on_the_results": {"notes": ["Aligned by the mean electrostatic potential, HSE06's valence-band top lies 0.31 eV below r²SCAN+rVV10's, and its conduction-band bottom 0.25 eV above r²SCAN+rVV10's, whose gap is 1.48 eV with the supercell's settings. Unless it is said below, a deep level stays put while those edges move, so its depth changes by that edge's shift.", "The level (+1/−1) takes more than one electron at once (negative U), and there the charge 0 lies 0.14 eV higher.", "At a charge of +1, it has 1 P at 1.65 Å, where Se had 1 P at 2.21 Å, and lies 0.9 Å off the site. At a charge of −1, it has 2 Ba at 2.43 to 2.49 Å, where Se had 1 P at 2.21 Å (of which 1 P is now 3.02 Å away), and lies 1.0 Å off the site, and one Ba atom has moved 1.0 Å towards the defect's site.", "These energies put the crystal 7 meV per atom above its competing phases of other formulas, which is within the functional's error, so it is taken as level with them, which narrows the chemical potentials' range or fixes them.", "At a charge of −1 the defect can capture a hole from the valence-band top, which frees 1.05 eV. The atoms then move, by 11.6 amu^½ Å in mass-weighted distance, and give 0.68 eV to phonons, so the emission peaks at 0.37 eV. Of that relaxation, 0.11 eV is the correction for the cell's size, mostly for the ions' polarisation beyond it. The motion and its forces are only those within the cell. By the forces that set off that motion, the phonons' mean energy is 19 meV, and so the Huang–Rhys factor is 35. That makes the band 0.27 eV wide at half its height in the cold, and 0.45 eV at 300 K. The two states' parabolas cross 0.05 eV up, which is the classical barrier to capture without light. Any error in HSE06's gap passes into these energies. This capture is at the level (0/−1), 1.05 eV above the valence-band top and 0.99 eV below the conduction-band bottom. That isn't among the levels above, since the state at a charge of 0 misses being stable by 0.14 eV where it comes nearest. In that state, with one unpaired electron and 72% of the atoms' spin on one P and two Se, it has 2 Ba at 2.47 to 2.50 Å and 1 P at 2.84 Å, where Se had 1 P at 2.21 Å, and lies 0.9 Å off the site. Stiff modes rule the phonons' mean energy, so the Huang–Rhys factor is a lower bound. By these energies so much of what the capture frees goes to phonons that it would hardly give light, so its peak and width are only for information. In our tests in GaN, this method's emission peaks were 0.15 to 0.9 eV too low.", "Not every starting structure settled in the search for a distortion that traps an electron at a charge of +1, so a lower state at a charge of 0 may have been missed.", "These further numbers aren't settled. At a charge of 0 the search for a trapped electron found one that is bound by 0.70 eV, but its level reached the gap's other edge, where this method can't follow it. The distortion that traps the electron costs 1.11 eV, so that its light would peak at 0.23 eV.", "The remaining notes are on the crystal's structure and ground state.", "Learned potentials relaxed some other structures of this formula and put them higher, and DFT didn't calculate them, so one may still be lower."], "on_the_method": {"known_error": "Twenty donors' levels were 0.15 eV from measured ones on average, but the seven deeper than 0.1 eV were 0.4 off and the worst 1.4; formation energies were 0.5 eV off for Schottky and Frenkel pairs, nearly all in halides, and a like calculation of neutral oxygen vacancies was 0.8 eV off."}}, "run_times": {"this_property": ["Our DFT code, r²SCAN single point, 2 runs (52 atoms): 12 s (8 k-points) and 31 s (30 k-points) on 16 vCPUs (AMD EPYC).", "Our DFT code, r²SCAN single point with band energies, 3 runs (52 atoms): from 19 s (8 k-points, bands at 5 k-points) to 51 s (8 k-points, bands at 32 k-points) on 16 vCPUs (AMD EPYC), summing to 1.7 min.", "Our DFT code, HSE06 single point (52 atoms, 4 k-points): 7.3 min on 32 vCPUs (AMD EPYC).", "Our DFT code, r²SCAN DFPT Γ-point phonons, permittivity and Born charges with their ground state (52 atoms, 12 k-points, further k-points of its own for the field's response): 15 min on 16 vCPUs (AMD EPYC).", "pydefect, finite-size charge corrections, 15 runs: 2 to 3 s each on 4 vCPUs, summing to 39 s.", "Its runs, timed or not, include those on the perfect crystal, and any on an element, but not those behind its hull of competing phases."]}}